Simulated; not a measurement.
{"formula": "Cu2ZnIn2S5", "space_group": "Cm", "property": "spin–orbit splittings at the band edges", "method": {"name": "r²SCAN with spin–orbit coupling", "program": "dft", "known_error": "In our tests on 11 semiconductors with no atom heavier than tellurium, r²SCAN's split-off energies were typically 5% under the measured ones (in Carrier and Wei, arXiv:cond-mat/0403409), while its gaps are usually too narrow, and its spin splittings have had only one test against measurement (Sakano et al., arXiv:1205.3005)."}, "notes": ["The bands, and so the gap, were made self-consistent with spin–orbit coupling, with no atom moved.", "Coordinates of k are in the reciprocal axes of the conventional cell.", "The remaining notes are on the crystal's structure and ground state.", "r²SCAN puts Cu's and Ag's filled d levels too high, so such a compound's gap is typically 0.6 to 1.1 eV too narrow, and can close."], "caution": "Some of these results are doubtful; see the notes after them.", "structure": {"cell": {"a": 20.263, "b": 3.91, "c": 5.477, "beta": 105.68}, "sites": [["Cu", "2a", 0, 0, 0], ["Cu", "2a", 0.1998, 0, 0.2017], ["Zn", "2a", 0.4062, 0, 0.4154], ["In", "2a", 0.5965, 0, 0.6031], ["In", "2a", 0.8025, 0, 0.8183], ["S", "2a", 0.1005, 0, 0.3269], ["S", "2a", 0.3004, 0, 0.5311], ["S", "2a", 0.4963, 0, 0.7749], ["S", "2a", 0.7001, 0, 0.98], ["S", "2a", 0.9073, 0, 0.1755]], "relaxed_in": "r²SCAN", "starting_structure": "a calculated one from the Materials Project"}, "values": {"r²SCAN_gap_without_the_coupling_eV": 0.32, "r²SCAN_gap_with_the_coupling_eV": 0.31, "valence_top_at": "zone-boundary point k = (1, 0, 0)", "conduction_bottom_at": "Γ", "valence_spin_splitting_meV": 0, "valence_spin_splitting_coefficient_α_eV_Å": 0.06, "conduction_spin_splitting_meV": 0, "conduction_spin_splitting_coefficient_α_eV_Å": 0.1}, "ground_state": {"method": "r²SCAN", "program": "dft", "energy_above_hull_meV_per_atom": 12, "magnetic_order": "none"}, "notes_on_the_results": {"notes": ["r²SCAN's gap with the coupling, 0.31 eV, is well under HSE06's with spin–orbit coupling, 1.15, which can make the spin splittings many times too large.", "Without the coupling, neither edge is a threefold level that lies clear of the other bands, so no split-off energy is given.", "Spins at the valence edge: the band's two branches lie within 1 meV of each other. Near the zone-boundary point k = (1, 0, 0) they part by 2αk, with a linear coefficient α of 0.06 eV Å along [0 1 0] and next to nothing across it. The spins keep mostly to one axis, along [1 0 1]. Their component along it makes up 99% of their squared length, with each direction of k weighted by its splitting squared. By the same measure, Rashba's pattern makes up 43%.", "Spins at the conduction edge: the band's two branches lie within 1 meV of each other. Near Γ they part by 2αk, with a linear coefficient α of 0.10 eV Å roughly across [0 0 1] and next to nothing along it. The spins turn the opposite way to k as k goes round the point, in Dresselhaus's pattern. Their component along any one axis makes up at most 63% of their squared length, with each direction of k weighted by its splitting squared. By the same measure, Rashba's pattern makes up 2%."]}, "run_times": {"this_property": ["r²SCAN+SOC single point with band energies (10 atoms, 80 k-points, with a search for the band edges over many further k-points): 31 s on 16 vCPUs (AMD EPYC)."]}}